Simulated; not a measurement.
{"formula": "Rh7Ir2", "space_group": "P-31m", "property": "orbital make-up of the electronic states", "method": {"name": "r²SCAN, with Löwdin's projections of the states", "program": "our DFT code", "known_error": "In our tests on 61 crystals, our DFT code and VASP agreed within 0.05 eV on a centre and 1 point on a share nine times in ten, but another choice of orbitals often changes a share by 10 to 60% of itself, and typically moves a centre by 0.1 eV, or by 0.3 for an early metal's d and 0.7 for a metal's p."}, "notes": ["Our DFT code projects the states on free atoms' orbitals, made orthogonal by Löwdin's method, and our own script averages over energy, so counts and shares are approximate.", "A shell's centre is the mean energy of the middle 80% of its filled states, over all its element's atoms, and its marks are the means around their 10% and 90% points. Its count includes its share of the bonds, so a formally empty shell has one too.", "Energies are from the Fermi level, and states are counted down to −12 eV. A shell may have gaps between its marks, so its centre is a mean and needn't be a level. Weight in a distant band can pull a mark far out, and the centre too.", "Densities of states are of both spins, and are converged to about 5%, except beside narrow peaks and in dips. Those at the Fermi level are averaged over about 0.1 eV, so beside a steep edge they take in its tail.", "The rest of the states lies in shells that aren't named, such as most elements' outer s, or in no orbital, as between the atoms. Most metals' empty p shells aren't projected on, so their neighbours' counts and shares take in part of that weight.", "These states are calculated without spin–orbit coupling, which would split Ir 5d."], "values": {"filled_shells": {"Rh 4d": {"electrons_per_atom": 8.1, "centre_eV": -3.2, "lower_mark_eV": -5.8, "upper_mark_eV": -0.8}, "Ir 5d": {"electrons_per_atom": 7.8, "centre_eV": -3.83, "lower_mark_eV": -6.3, "upper_mark_eV": -0.9}}, "states_at_the_fermi_level_per_eV_per_atom": 1.09, "mean_states_per_eV_per_atom_in_ranges_from_the_fermi_level": {"−1.5 to 0 eV": 1.16, "−0.3 to 0 eV": 1.01, "0 to 0.3 eV": 1.28, "0 to 1.5 eV": 1.07}, "shares_at_the_fermi_level_percent": {"Rh 4d": 76, "Ir 5d": 19, "the rest": 5}, "states_at_the_fermi_level_per_eV_per_atom_of_its_element": {"Rh 4d": 1.07, "Ir 5d": 0.94}}, "structure": {"cell": {"a": 4.665, "c": 6.6}, "sites": [["Rh", "1a", 0, 0, 0], ["Rh", "6k", 0.3353, 0, 0.3327], ["Ir", "2c", "1/3", "2/3", 0]], "relaxed_in": "r²SCAN", "starting_structure": "a calculated one from the Alexandria database"}, "ground_state": {"method": "r²SCAN", "program": "our DFT code", "energy_above_hull_meV_per_atom": 3, "magnetic_order": "none"}, "notes_on_the_results": {"notes": ["Within 1.5 eV of the Fermi level the density of states, per eV and atom and averaged over about 0.1 eV, is highest (1.85) at +0.50 eV. Within 1.5 eV of the Fermi level it is lowest (0.23) at the upper end of that range."]}, "run_times": {"this_property": ["Our DFT code, r²SCAN single point with density of states (9 atoms, 486 k-points, 2,560-point k-mesh for the density of states): 20 s on 16 vCPUs (AMD EPYC)."]}}